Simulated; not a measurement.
{"material": "amorphous SiO₂/largely crystalline HfO₂ with an oxide layer of 75% Ca and 25% Sr", "family": "dipole layers between amorphous silica and largely crystalline hafnia", "design": {"dopant": "Sr", "codopant": "Ca", "share": 75}, "added_cations_1e14_per_cm2": {"Ca": 5.44, "Sr": 1.81}, "method": "Learned potentials made this structure. NEP89 quenched the two films, and PET-MAD relaxed them, and then, with every mass set to 25 u, melted the middle of the stack at 5000 K, held it at 3200 K for 4.5 ps, cooled it to 1400 K in 9 ps and then to 100 K, and relaxed it. r²SCAN at 500 eV (PAW, Γ point, dipole correction) then relaxed it for up to 12 steps, towards 0.12 eV/Å. Atoms tagged 0 stayed where the potentials put them, and those tagged 2 moved as one body. The undoped stacks' and crystalline oxides' values were calculated beforehand in the DFT code, with the same PAW files. A threshold shift is the vacuum step of a blank, which is the same stack with a layer of HfO₂, less this stack's.", "check_against_measurements": "This method missed its check: for six elements, differences between mean shifts were 0.32 V off, where 0.25 was allowed and predicting no change gives 0.44. That supports a large change's direction, and not its size. The other quantities are unchecked. No measured shift was compared for Ca. Measured with Sr alone, in other stacks: the most negative of five caps of unknown dose (Kirsch et al., Applied Physics Letters, 2008), whose shifts were 0.25 to 0.6 V in size (Sivasubramani et al., VLSI Symposium 2007).", "limits": "There is no silicon channel, gate metal or fixed charge, and the layer was put at the interface by hand. The potentials have no explicit long-range electrostatics. PET-MAD's energies favour large dipoles more than r²SCAN's do, so it probably exaggerates differences between layers. The slab's free faces can set its gap. The melt's height is fixed by an assumed volume for each oxide, which the added thickness mostly repeats.", "note": "This is one small glass. Its step scatters from glass to glass by 0.6 to 1.2 V, depending on the layer, so only the mean of many is a prediction. A state's shares are as the DFT code divides it among the atoms, and another division would give other shares.", "zero_of_the_shifts": "The blank only adds HfO₂ to HfO₂, which should shift nothing, yet its vacuum step lies 0.26 ± 0.05 V from that of the stack with no layer, for an unknown cause. So the zero of these shifts is unsure by about that much, and those from the blank were mostly more negative than the measured ones.", "threshold_shift_of_all_cells_V": {"mean": -0.994, "standard_error": 0.088, "cells": 128, "mean_from_the_stack_with_no_layer": -0.729}, "r2SCAN": {"vacuum_step_hafnia_less_silica_eV": -0.574, "slab_gap_eV": 3.985, "highest_filled_state_shares": {"O": 0.94, "Si": 0.0, "Hf": 0.05, "Ca": 0.01, "Sr": 0.0}, "lowest_empty_state_shares": {"O": 0.41, "Si": 0.0, "Hf": 0.58, "Ca": 0.01, "Sr": 0.0}, "threshold_shift_V": -1.116, "largest_force_left_eV_per_angstrom": 0.152, "dopants": {"Ca": {"effective_coordination_number": 4.53, "oxygen_bond_angstrom": 2.307, "share_of_its_oxygens_on_Si": 0.38, "share_of_its_oxygens_on_Hf": 0.67}, "Sr": {"effective_coordination_number": 5.26, "oxygen_bond_angstrom": 2.565, "share_of_its_oxygens_on_Si": 0.58, "share_of_its_oxygens_on_Hf": 0.5}}, "Si_O_Si_bridges": 44, "oxygens_on_one_Si": 8, "O_O_bonds": 0}, "structure_from_the_learned_potentials": {"cell_angstrom": [10.5, 10.5, 29.0], "elements": "O O O O O O O O O Si O O Si Si O Si Si Si O O O O O O O Si O O O O O Si O O O O O O O O O O Si Si Si O Si O O O Si O O O Si Si O O Si Si Si O Si O Si Si O O Si O Si Si O Hf O O O O O O O Hf Hf O O O Hf Hf O Hf O O O Hf Hf O Hf O O O Hf O O O O O O Hf O O O O Hf O O Hf O Hf Hf O O O O Hf O Hf O O O O O Hf O Hf Hf O Hf Hf O Hf O Hf O O Ca O Ca O Ca Sr O O O O O O Sr Ca Ca Ca", "tags": "1001000100101011101011011101100011011110001100100000001011101111101100002221211212211121211222111111121212112122211111221221121112222212212221221111111111111111", "positions_angstrom": [[2.232, 4.151, 12.2], [7.977, 2.748, 7.081], [0.426, 9.484, 7.663], [4.347, 2.803, 12.958], [2.584, 2.646, 5.953], [4.185, 0.449, 6.414], [9.515, 9.741, 5.476], [1.585, 5.626, 10.083], [2.039, 4.202, 7.979], [7.746, 1.691, 8.276], [2.664, 2.27, 10.7], [6.371, 1.012, 7.819], [2.405, 0.999, 9.716], [0.568, 9.525, 6.036], [6.626, 3.105, 14.556], [5.317, 5.137, 9.893], [1.668, 5.588, 11.687], [9.56, 9.828, 8.451], [6.078, 9.908, 10.799], [1.297, 8.131, 5.539], [8.736, 6.094, 10.302], [1.018, 0.478, 10.473], [8.597, 4.931, 5.839], [1.483, 8.45, 10.906], [7.642, 2.275, 9.766], [9.863, 9.651, 14.174], [0.085, 3.268, 6.451], [8.008, 5.847, 12.694], [5.931, 6.212, 10.961], [8.351, 9.051, 7.695], [9.152, 0.88, 8.281], [5.559, 10.349, 7.072], [4.6, 3.954, 10.713], [0.133, 5.737, 12.282], [2.138, 6.81, 7.715], [5.574, 5.154, 13.327], [9.599, 9.327, 10.009], [6.728, 3.188, 11.974], [0.76, 0.579, 17.383], [9.245, 4.48, 8.423], [2.243, 1.184, 8.105], [7.773, 6.522, 7.79], [9.147, 5.343, 11.681], [2.89, 8.218, 11.741], [9.147, 3.828, 6.915], [1.614, 5.299, 5.656], [5.812, 3.534, 13.258], [8.038, 7.598, 5.454], [1.598, 0.23, 5.703], [6.657, 4.666, 9.05], [1.607, 3.85, 6.461], [4.051, 5.562, 8.973], [10.165, 6.702, 6.819], [6.602, 9.758, 5.932], [8.025, 2.524, 11.308], [1.216, 6.734, 6.38], [0.19, 0.456, 14.662], [4.064, 8.202, 10.608], [4.848, 9.476, 9.909], [2.69, 1.112, 6.536], [6.41, 6.303, 12.531], [3.053, 9.184, 12.995], [0.374, 9.577, 11.017], [3.654, 0.082, 9.965], [3.507, 3.272, 11.644], [8.066, 5.465, 8.971], [2.687, 6.674, 12.252], [10.192, 9.583, 12.485], [8.619, 6.443, 6.417], [5.19, 9.317, 8.304], [2.451, 5.576, 8.727], [8.099, 9.102, 6.083], [5.521, 3.915, 21.729], [4.051, 7.416, 23.116], [2.756, 2.169, 23.492], [3.671, 5.391, 18.318], [5.198, 9.165, 23.542], [6.53, 5.737, 19.901], [8.225, 9.747, 14.289], [8.051, 3.917, 21.539], [8.711, 5.55, 15.58], [6.638, 5.665, 22.02], [1.387, 2.169, 22.017], [1.623, 2.03, 19.876], [0.279, 3.803, 18.13], [2.782, 6.047, 15.204], [1.388, 9.167, 22.014], [4.264, 1.821, 16.844], [10.449, 2.165, 23.543], [3.938, 6.527, 16.591], [4.179, 3.045, 19.029], [2.756, 9.17, 23.489], [2.755, 5.672, 23.49], [4.051, 0.416, 23.119], [2.311, 3.836, 18.965], [4.247, 0.161, 17.959], [5.64, 4.478, 18.597], [8.819, 2.543, 16.259], [4.808, 0.764, 15.278], [7.765, 4.126, 18.221], [7.519, 4.13, 16.167], [2.801, 7.417, 21.532], [1.58, 9.171, 19.847], [5.196, 5.665, 23.542], [2.236, 7.572, 17.379], [8.006, 5.668, 23.496], [6.541, 1.978, 19.954], [7.779, 0.551, 19.342], [0.271, 3.918, 21.73], [6.711, 9.246, 19.869], [0.272, 7.418, 21.729], [10.45, 9.167, 23.542], [9.302, 7.417, 23.122], [2.456, 2.799, 17.046], [5.895, 2.859, 17.082], [9.224, 4.077, 19.461], [7.355, 7.827, 17.659], [5.654, 9.061, 17.869], [4.05, 3.915, 23.12], [8.051, 0.417, 21.537], [9.326, 9.462, 19.329], [8.007, 2.169, 23.497], [8.053, 7.416, 21.538], [0.336, 2.473, 16.501], [1.652, 5.62, 19.893], [6.638, 2.168, 22.022], [4.425, 7.914, 18.909], [7.033, 0.104, 17.55], [9.412, 1.767, 19.397], [2.801, 0.418, 21.533], [5.523, 0.418, 21.73], [9.304, 0.416, 23.12], [0.272, 0.417, 21.726], [1.386, 5.669, 22.016], [2.57, 7.398, 19.317], [5.198, 2.166, 23.546], [6.639, 9.167, 22.019], [0.441, 0.338, 19.281], [5.525, 7.416, 21.729], [9.301, 3.916, 23.123], [8.007, 9.17, 23.495], [8.243, 7.64, 19.409], [2.798, 3.918, 21.535], [10.448, 5.668, 23.544], [4.22, 1.073, 19.947], [0.616, 3.46, 14.866], [0.539, 5.781, 15.017], [9.385, 6.024, 19.472], [4.959, 9.387, 14.017], [0.385, 2.156, 12.886], [5.812, 5.433, 16.751], [6.381, 7.756, 13.194], [4.966, 8.284, 16.079], [10.341, 8.27, 14.87], [9.207, 3.724, 11.472], [8.634, 1.273, 12.055], [1.884, 9.399, 15.879], [7.802, 7.55, 15.423], [7.257, 1.059, 15.541], [7.838, 9.593, 11.908]]}, "structure_after_r2SCAN": {"cell_angstrom": [10.5, 10.5, 29.0], "elements": "O O O O O O O O O Si O O Si Si O Si Si Si O O O O O O O Si O O O O O Si O O O O O O O O O O Si Si Si O Si O O O Si O O O Si Si O O Si Si Si O Si O Si Si O O Si O Si Si O Hf O O O O O O O Hf Hf O O O Hf Hf O Hf O O O Hf Hf O Hf O O O Hf O O O O O O Hf O O O O Hf O O Hf O Hf Hf O O O O Hf O Hf O O O O O Hf O Hf Hf O Hf Hf O Hf O Hf O O Ca O Ca O Ca Sr O O O O O O Sr Ca Ca Ca", "tags": "1001000100101011101011011101100011011110001100100000001011101111101100002221211212211121211222111111121212112122211111221221121112222212212221221111111111111111", "positions_angstrom": [[2.246, 4.106, 12.192], [7.977, 2.748, 7.081], [0.426, 9.484, 7.663], [4.337, 2.692, 12.886], [2.584, 2.646, 5.953], [4.185, 0.449, 6.414], [9.515, 9.741, 5.476], [1.595, 5.574, 10.081], [2.039, 4.202, 7.979], [7.746, 1.691, 8.276], [2.592, 2.238, 10.684], [6.371, 1.012, 7.819], [2.417, 0.955, 9.707], [0.568, 9.525, 6.036], [6.566, 2.875, 14.496], [5.305, 5.099, 9.89], [1.669, 5.534, 11.692], [9.56, 9.828, 8.451], [6.069, 9.8, 10.828], [1.297, 8.131, 5.539], [8.72, 6.069, 10.32], [1.047, 0.369, 10.43], [8.597, 4.931, 5.839], [1.432, 8.302, 10.729], [7.616, 2.272, 9.751], [9.957, 9.506, 14.134], [0.085, 3.268, 6.451], [8.029, 5.709, 12.719], [5.905, 6.137, 10.999], [8.351, 9.051, 7.695], [9.152, 0.88, 8.281], [5.559, 10.349, 7.072], [4.579, 3.88, 10.652], [0.135, 5.69, 12.229], [2.138, 6.81, 7.715], [5.586, 5.031, 13.342], [9.574, 9.3, 9.992], [6.738, 3.143, 11.946], [0.534, -0.063, 17.249], [9.245, 4.48, 8.423], [2.243, 1.184, 8.105], [7.773, 6.522, 7.79], [9.166, 5.27, 11.671], [2.836, 8.145, 11.584], [9.147, 3.828, 6.915], [1.614, 5.299, 5.656], [5.788, 3.408, 13.226], [8.038, 7.598, 5.454], [1.598, 0.23, 5.703], [6.657, 4.666, 9.05], [1.607, 3.85, 6.461], [4.051, 5.562, 8.973], [10.165, 6.702, 6.819], [6.602, 9.758, 5.932], [8.035, 2.473, 11.291], [1.216, 6.734, 6.38], [0.28, 0.324, 14.603], [4.024, 8.14, 10.471], [4.85, 9.443, 9.902], [2.69, 1.112, 6.536], [6.437, 6.172, 12.549], [2.951, 9.168, 12.78], [0.387, 9.472, 10.962], [3.706, 0.098, 9.963], [3.492, 3.217, 11.606], [8.066, 5.465, 8.971], [2.709, 6.633, 12.204], [10.263, 9.472, 12.447], [8.619, 6.443, 6.417], [5.19, 9.317, 8.304], [2.451, 5.576, 8.727], [8.099, 9.102, 6.083], [5.277, 3.286, 21.491], [3.807, 6.787, 22.878], [2.511, 1.54, 23.254], [3.559, 4.681, 18.283], [4.954, 8.536, 23.304], [6.39, 5.236, 19.642], [8.33, 9.606, 14.216], [7.806, 3.288, 21.301], [8.717, 5.182, 15.665], [6.393, 5.036, 21.782], [1.142, 1.54, 21.779], [1.347, 1.415, 19.669], [0.147, 3.226, 17.886], [2.879, 5.106, 15.191], [1.144, 8.538, 21.776], [4.099, 1.29, 16.662], [10.205, 1.536, 23.305], [3.917, 5.825, 16.542], [3.954, 2.26, 18.778], [2.512, 8.541, 23.251], [2.51, 5.042, 23.252], [3.807, -0.214, 22.881], [2.12, 3.158, 18.766], [3.946, -0.477, 17.616], [5.514, 3.66, 18.524], [8.698, 2.074, 16.092], [4.731, 0.358, 15.058], [7.629, 3.457, 18.17], [7.506, 3.75, 16.132], [2.557, 6.788, 21.294], [1.34, 8.512, 19.586], [4.952, 5.036, 23.304], [1.85, 6.666, 17.16], [7.761, 5.039, 23.258], [6.276, 1.395, 19.708], [7.525, -0.078, 19.109], [0.027, 3.289, 21.492], [6.359, 8.65, 19.61], [0.028, 6.789, 21.491], [10.205, 8.538, 23.304], [9.058, 6.788, 22.884], [2.263, 2.167, 16.819], [5.773, 2.265, 16.938], [9.187, 3.431, 19.289], [7.105, 7.259, 17.359], [5.43, 8.466, 17.595], [3.806, 3.286, 22.882], [7.807, -0.212, 21.299], [9.004, 8.856, 19.104], [7.763, 1.54, 23.259], [7.808, 6.787, 21.3], [0.197, 1.826, 16.197], [1.379, 4.942, 19.67], [6.394, 1.538, 21.784], [4.105, 7.282, 18.542], [6.77, -0.47, 17.304], [9.151, 1.157, 19.198], [2.556, -0.212, 21.295], [5.279, -0.212, 21.492], [9.059, -0.213, 22.882], [0.028, -0.212, 21.488], [1.142, 5.04, 21.778], [2.294, 6.707, 19.098], [4.953, 1.537, 23.308], [6.395, 8.538, 21.781], [0.128, -0.326, 19.101], [5.281, 6.787, 21.491], [9.057, 3.287, 22.885], [7.762, 8.54, 23.257], [7.843, 6.837, 19.17], [2.554, 3.288, 21.297], [10.204, 5.038, 23.306], [3.968, 0.282, 19.679], [0.49, 3.093, 14.771], [0.666, 5.173, 15.599], [9.176, 5.413, 19.204], [4.785, 8.973, 13.924], [0.447, 2.013, 12.724], [5.725, 4.795, 16.762], [6.455, 7.621, 13.21], [4.543, 7.734, 15.882], [10.386, 8.126, 14.842], [9.221, 3.66, 11.417], [8.65, 1.194, 11.982], [1.953, 8.854, 16.067], [8.132, 7.288, 15.257], [7.049, 0.726, 15.407], [7.857, 9.516, 11.908]]}, "run_times": ["melt and quench of 2 cells with the learned potential PET-MAD, 64 runs (160 atoms): 1,913 to 5,039 s each on 4 vCPUs (AMD EPYC, Intel Xeon).", "r²SCAN relaxation, 128 runs (160 atoms): 140 to 830 s each on 16 vCPUs (AMD EPYC, Intel Xeon).", "HSE06 single point, 4 runs (160 atoms): 437 to 638 s each on 16 vCPUs (AMD EPYC)."]}